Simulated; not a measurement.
{"material": "Ca(001) on VC(001) (rock salt structure)", "family": "metal films on conducting carbides and nitrides", "design": {"metal": "Ca(001)", "substrate": "VC(001)"}, "interface": "Ca(001) on VC(001) (rock salt structure)", "metal_structure": "fcc", "model": "A clean film on a clean face, at 0 K. It is strained to a common cell with at least six of its atoms to a layer, and never to a smaller one or a multiple of that, even where the two lattices match, so it usually meets the face at many different sites. The work of adhesion is the work to part them, or twice the metal's surface energy if that is less. The contact angle follows from it by the Young–Dupré equation.", "method": "r²SCAN+rVV10 with PAW at 450 eV, in the DFT code. The learned potential PET-MAD searched for the face's reconstruction and the film's placing, and DFT relaxed the lowest that it found, with the ceramic's lower half held and the film's outer layers rigid. There is no dipole correction. Each material's crystal and surface energy, and an insulator's band edges, were calculated once beforehand, and aren't among this design's timed runs.", "check_against_measurements": {"summary": "The work of adhesion was compared with published wetting, mostly read at second hand (Samsonov 1980, Xiao 1996, Nicholas 1998, Frage 2002, and others). Nearly all is of liquid drops, whose works were divided by 0.78, the median ratio of the liquids' measured tensions to the calculated surface energies. Only six pairs on these crystals were scored, too few for a verdict. Changes between Ag, Cu, Co and Ni on TiN were 0.89 J/m² off, against 1.68 for predicting none. The one change of substrate was 2.7 J/m² off, against a single doubtful angle for Co on ZrN, so the least change is supported only for a change of metal. On TiN and TiC, Ag, Cu, Co and Sn came out 0.5 to 1.2 J/m² too high. Pairs that reacted in the laboratory or were disputed were left out, though some are allowed here, such as Co on TiC. The angle was not scored, and the height is unchecked. Those six are all on the rock salt structure. Two that were found later, Cu on Mo₂C and Ag on Ti₂SnC, were missed by 0.1 and 0.2 J/m². The second was calculated to wet fully, so its value is just twice silver's surface energy. The other structures are unchecked, as are films of Sb, Bi and compounds.", "properties": {"work of adhesion": {"bar": "missed, with an error in a change of 1.30 J/m² where at most 0.45 was allowed, on 4 independent changes where 8 were needed", "least_change_taken_as_resolved": "1.5 J/m²"}}}, "known_limit": "The work to part is the strained film's, while the metal's surface energy is the unstrained one. The contact angle, the cap on the work of adhesion and any interface energy therefore mix the two, and may be biased where the strain changes the film's area by over 5%, as it does in this cell. The size of that bias wasn't calculated.", "caution": "Some of these results are doubtful; see the notes after them.", "work_of_adhesion_J_per_m2": 1.1, "work_to_part_J_per_m2": 1.83, "work_to_part_before_sides_relax_J_per_m2": 1.99, "work_to_part_by_PET_MAD_J_per_m2": 1.67, "given_back_as_sides_relax_J_per_m2": {"film": 0.06, "ceramic": 0.1}, "contact_angle_degrees": 0, "metal_surface_energy_J_per_m2": 0.55, "ceramic_surface_energy_mean_of_both_faces_J_per_m2": 1.71, "first_layer_above_highest_ceramic_atom_angstrom": 2.3, "first_layer_to_nearest_ceramic_atom": {"Ca–C": {"least_angstrom": 2.56, "mean_angstrom": 2.6, "film_atoms": 8, "film_atoms_near_the_least": 8, "near_means_within_angstrom": 0.35}, "Ca–V": {"least_angstrom": 2.89, "mean_angstrom": 2.95, "film_atoms": 8, "film_atoms_near_the_least": 8, "near_means_within_angstrom": 0.35}}, "in_the_top_angstrom_of_a_cell_of_the_bare_face": "1 C and 1 V", "area_angstrom2": 111.3, "film_principal_strains": [-0.0492, -0.0492], "angle_as_laid_between_film_shortest_in_plane_bond_and_face_shortest_repeat_degrees": 11.3, "k_mesh": [3, 3, 1], "structure_relaxed_by_PET_MAD": {"cell_angstrom": [[-5.852, 8.779, 0.0], [-8.779, -5.852, 0.0], [0.0, 0.0, 28.599]], "elements": ["C", "C", "C", "C", "C", "C", "C", "C", "C", "C", "C", "C", "C", "V", "V", "V", "V", "V", "V", "V", "V", "V", "V", "V", "V", "V", "C", "C", "C", "C", "C", "C", "C", "C", "C", "C", "C", "C", "C", "V", "V", "V", "V", "V", "V", "V", "V", "V", "V", "V", "V", "V", "C", "C", "C", "C", "C", "C", "C", "C", "C", "C", "C", "C", "C", "V", "V", "V", "V", "V", "V", "V", "V", "V", "V", "V", "V", "V", "C", "C", "C", "C", "C", "C", "C", "C", "C", "C", "C", "C", "C", "V", "V", "V", "V", "V", "V", "V", "V", "V", "V", "V", "V", "V", "Ca", "Ca", "Ca", "Ca", "Ca", "Ca", "Ca", "Ca", "Ca", "Ca", "Ca", "Ca", "Ca", "Ca", "Ca", "Ca", "Ca", "Ca", "Ca", "Ca", "Ca", "Ca", "Ca", "Ca", "Ca", "Ca", "Ca", "Ca", "Ca", "Ca", "Ca", "Ca"], "positions_angstrom": [[-10.242, 1.463, 5.5], [-10.242, 4.389, 5.5], [-7.316, -1.464, 5.5], [-7.316, 1.463, 5.5], [-7.316, 4.389, 5.5], [-7.316, 7.315, 5.5], [-4.39, -1.464, 5.5], [-4.39, 1.463, 5.5], [-4.39, 4.389, 5.5], [-13.169, 1.463, 5.5], [-1.464, 1.463, 5.5], [-10.242, -1.464, 5.5], [-7.316, -4.39, 5.5], [-11.705, -0.0, 5.676], [-11.705, 2.926, 5.676], [-8.779, -2.926, 5.676], [-8.779, -0.0, 5.676], [-8.779, 2.926, 5.676], [-8.779, 5.852, 5.676], [-5.853, -2.926, 5.676], [-5.853, -0.0, 5.676], [-5.853, 2.926, 5.676], [-5.853, 5.852, 5.676], [-2.927, -0.0, 5.676], [-2.927, 2.926, 5.676], [-0.0, -0.0, 5.676], [-11.705, 0.0, 7.616], [-11.705, 2.926, 7.616], [-8.779, -2.926, 7.616], [-8.779, 0.0, 7.616], [-8.779, 2.926, 7.616], [-8.779, 5.852, 7.616], [-5.852, -2.926, 7.616], [-5.852, 0.0, 7.616], [-5.852, 2.926, 7.616], [-5.852, 5.852, 7.616], [-2.926, 0.0, 7.616], [-2.926, 2.926, 7.616], [0.0, 0.0, 7.616], [-10.242, 1.463, 7.616], [-10.242, 4.389, 7.616], [-7.316, -1.463, 7.616], [-7.316, 1.463, 7.616], [-7.316, 4.389, 7.616], [-7.316, 7.316, 7.616], [-4.389, -1.463, 7.616], [-4.389, 1.463, 7.616], [-4.389, 4.389, 7.616], [-13.168, 1.463, 7.616], [-1.463, 1.463, 7.616], [-10.242, -1.463, 7.616], [-7.316, -4.389, 7.616], [-10.232, 1.473, 9.689], [-10.244, 4.374, 9.687], [-7.314, -1.466, 9.725], [-7.297, 1.459, 9.677], [-7.299, 4.373, 9.664], [-7.331, 7.304, 9.674], [-4.389, -1.487, 9.678], [-4.377, 1.454, 9.682], [-4.377, 4.407, 9.663], [-13.18, 1.477, 9.672], [-1.477, 1.469, 9.696], [-10.244, -1.449, 9.69], [-7.334, -4.394, 9.69], [-11.696, 0.036, 9.63], [-11.708, 2.93, 9.627], [-8.791, -2.913, 9.655], [-8.77, 0.007, 9.646], [-8.777, 2.921, 9.618], [-8.776, 5.823, 9.627], [-5.87, -2.946, 9.646], [-5.838, -0.014, 9.636], [-5.818, 2.922, 9.62], [-5.86, 5.862, 9.596], [-2.933, -0.002, 9.626], [-2.927, 2.929, 9.625], [-0.033, 0.005, 9.637], [-11.713, 0.042, 11.857], [-11.732, 2.922, 11.987], [-8.802, -2.923, 11.903], [-8.774, 0.024, 11.927], [-8.739, 2.926, 11.957], [-8.777, 5.81, 11.859], [-5.853, -2.951, 11.9], [-5.828, -0.002, 11.917], [-5.813, 2.933, 11.863], [-5.86, 5.86, 11.914], [-2.938, -0.029, 11.964], [-2.943, 2.965, 11.966], [-5.897, 8.778, 11.853], [-10.218, 1.492, 11.62], [-10.232, 4.354, 11.616], [-7.304, -1.461, 11.676], [-7.252, 1.48, 11.581], [-7.252, 4.355, 11.569], [-7.352, 7.265, 11.59], [-4.378, -1.536, 11.583], [-4.366, 1.454, 11.611], [-4.376, 4.457, 11.566], [-13.221, 1.488, 11.586], [-1.506, 1.474, 11.63], [-10.273, -1.408, 11.606], [-7.375, -4.412, 11.607], [-15.326, 2.594, 14.239], [-11.912, 0.91, 14.22], [-20.7, -1.012, 14.235], [-17.044, -0.85, 14.214], [-13.511, -2.578, 14.186], [-15.428, 6.259, 14.268], [-17.049, -4.796, 14.243], [-19.267, 2.578, 14.206], [-17.354, 4.426, 17.294], [-13.687, 3.656, 17.452], [-21.761, 1.479, 17.293], [-18.095, 0.784, 17.434], [-14.45, 0.009, 17.287], [-10.793, -0.702, 17.442], [-18.815, -2.889, 17.295], [-15.175, -3.641, 17.425], [-15.898, 2.22, 20.325], [-12.24, 1.488, 20.325], [-20.287, -0.706, 20.325], [-16.629, -1.438, 20.325], [-12.971, -2.169, 20.325], [-15.166, 5.878, 20.325], [-17.361, -5.096, 20.325], [-19.555, 2.952, 20.325], [-17.361, 4.415, 23.099], [-13.703, 3.683, 23.099], [-21.75, 1.488, 23.099], [-18.092, 0.757, 23.099], [-14.434, 0.025, 23.099], [-10.777, -0.706, 23.099], [-18.824, -2.901, 23.099], [-15.166, -3.632, 23.099]]}, "structure_relaxed_by_DFT": {"cell_angstrom": [[-5.852, 8.779, 0.0], [-8.779, -5.852, 0.0], [0.0, 0.0, 28.599]], "elements": ["C", "C", "C", "C", "C", "C", "C", "C", "C", "C", "C", "C", "C", "V", "V", "V", "V", "V", "V", "V", "V", "V", "V", "V", "V", "V", "C", "C", "C", "C", "C", "C", "C", "C", "C", "C", "C", "C", "C", "V", "V", "V", "V", "V", "V", "V", "V", "V", "V", "V", "V", "V", "C", "C", "C", "C", "C", "C", "C", "C", "C", "C", "C", "C", "C", "V", "V", "V", "V", "V", "V", "V", "V", "V", "V", "V", "V", "V", "C", "C", "C", "C", "C", "C", "C", "C", "C", "C", "C", "C", "C", "V", "V", "V", "V", "V", "V", "V", "V", "V", "V", "V", "V", "V", "Ca", "Ca", "Ca", "Ca", "Ca", "Ca", "Ca", "Ca", "Ca", "Ca", "Ca", "Ca", "Ca", "Ca", "Ca", "Ca", "Ca", "Ca", "Ca", "Ca", "Ca", "Ca", "Ca", "Ca", "Ca", "Ca", "Ca", "Ca", "Ca", "Ca", "Ca", "Ca"], "positions_angstrom": [[-10.242, 1.463, 5.5], [-10.242, 4.389, 5.5], [-7.316, -1.464, 5.5], [-7.316, 1.463, 5.5], [-7.316, 4.389, 5.5], [-7.316, 7.315, 5.5], [-4.39, -1.464, 5.5], [-4.39, 1.463, 5.5], [-4.39, 4.389, 5.5], [-13.169, 1.463, 5.5], [-1.464, 1.463, 5.5], [-10.242, -1.464, 5.5], [-7.316, -4.39, 5.5], [-11.705, -0.0, 5.676], [-11.705, 2.926, 5.676], [-8.779, -2.926, 5.676], [-8.779, -0.0, 5.676], [-8.779, 2.926, 5.676], [-8.779, 5.852, 5.676], [-5.853, -2.926, 5.676], [-5.853, -0.0, 5.676], [-5.853, 2.926, 5.676], [-5.853, 5.852, 5.676], [-2.927, -0.0, 5.676], [-2.927, 2.926, 5.676], [-0.0, -0.0, 5.676], [-11.705, 0.0, 7.616], [-11.705, 2.926, 7.616], [-8.779, -2.926, 7.616], [-8.779, 0.0, 7.616], [-8.779, 2.926, 7.616], [-8.779, 5.852, 7.616], [-5.852, -2.926, 7.616], [-5.852, 0.0, 7.616], [-5.852, 2.926, 7.616], [-5.852, 5.852, 7.616], [-2.926, 0.0, 7.616], [-2.926, 2.926, 7.616], [0.0, 0.0, 7.616], [-10.242, 1.463, 7.616], [-10.242, 4.389, 7.616], [-7.316, -1.463, 7.616], [-7.316, 1.463, 7.616], [-7.316, 4.389, 7.616], [-7.316, 7.316, 7.616], [-4.389, -1.463, 7.616], [-4.389, 1.463, 7.616], [-4.389, 4.389, 7.616], [-13.168, 1.463, 7.616], [-1.463, 1.463, 7.616], [-10.242, -1.463, 7.616], [-7.316, -4.389, 7.616], [-10.234, 1.477, 9.714], [-10.243, 4.372, 9.713], [-7.314, -1.464, 9.74], [-7.293, 1.464, 9.705], [-7.299, 4.376, 9.685], [-7.33, 7.305, 9.695], [-4.388, -1.486, 9.706], [-4.376, 1.458, 9.707], [-4.378, 4.408, 9.686], [-13.182, 1.478, 9.695], [-1.481, 1.47, 9.72], [-10.245, -1.444, 9.716], [-7.333, -4.392, 9.717], [-11.698, 0.034, 9.624], [-11.711, 2.932, 9.618], [-8.785, -2.907, 9.649], [-8.759, 0.003, 9.641], [-8.774, 2.916, 9.612], [-8.78, 5.824, 9.62], [-5.873, -2.94, 9.643], [-5.842, -0.023, 9.635], [-5.818, 2.922, 9.614], [-5.855, 5.861, 9.592], [-2.934, -0.005, 9.615], [-2.921, 2.933, 9.617], [-0.029, 0.007, 9.629], [-11.715, 0.04, 11.812], [-11.724, 2.924, 11.937], [-8.799, -2.92, 11.847], [-8.768, 0.021, 11.869], [-8.739, 2.923, 11.911], [-8.768, 5.81, 11.81], [-5.854, -2.949, 11.849], [-5.828, -0.008, 11.863], [-5.81, 2.937, 11.818], [-5.858, 5.856, 11.856], [-2.934, -0.027, 11.92], [-2.935, 2.958, 11.915], [-5.892, 8.772, 11.807], [-10.227, 1.494, 11.627], [-10.228, 4.35, 11.626], [-7.309, -1.462, 11.679], [-7.252, 1.478, 11.601], [-7.263, 4.363, 11.569], [-7.347, 7.273, 11.59], [-4.378, -1.526, 11.606], [-4.361, 1.461, 11.616], [-4.375, 4.446, 11.572], [-13.216, 1.489, 11.588], [-1.505, 1.469, 11.639], [-10.262, -1.409, 11.626], [-7.369, -4.403, 11.628], [-15.384, 2.577, 14.236], [-11.957, 0.952, 14.219], [-20.637, -0.965, 14.259], [-17.028, -0.877, 14.217], [-13.475, -2.567, 14.203], [-15.362, 6.178, 14.282], [-17.143, -4.868, 14.261], [-19.352, 2.638, 14.245], [-17.379, 4.428, 17.31], [-13.715, 3.681, 17.43], [-21.749, 1.482, 17.281], [-18.097, 0.78, 17.424], [-14.443, 0.009, 17.293], [-10.772, -0.7, 17.416], [-18.841, -2.884, 17.312], [-15.195, -3.642, 17.411], [-15.903, 2.224, 20.318], [-12.246, 1.492, 20.318], [-20.293, -0.703, 20.318], [-16.635, -1.434, 20.318], [-12.977, -2.166, 20.318], [-15.172, 5.881, 20.318], [-17.366, -5.092, 20.318], [-19.561, 2.955, 20.318], [-17.366, 4.418, 23.092], [-13.709, 3.687, 23.092], [-21.756, 1.492, 23.092], [-18.098, 0.76, 23.092], [-14.44, 0.029, 23.092], [-10.782, -0.703, 23.092], [-18.83, -2.897, 23.092], [-15.172, -3.629, 23.092]]}, "work_of_adhesion_is_capped": "The calculated work to part is larger than the metal's own work of cohesion, so the work of adhesion is the latter. The work to part is the interface's, and a margin of under about 0.1 J/m² doesn't settle which would break first.", "notes_on_the_results": {"warnings": ["The first layer's atoms have moved sideways against one another by 0.5 Å in rms, so that layer has turned or rearranged under the rest of the film, and the results are for that structure. In PET-MAD this placing takes 1.67 J/m² to part, against a median of 1.67 for all 16."]}, "run_times": ["search of a film's placings with PET-MAD (136 atoms): 60 s on 16 vCPUs (AMD EPYC).", "r²SCAN+rVV10 relaxation of a slab, 5 runs (32 to 136 atoms): 43 to 397 s each on 16 vCPUs (AMD EPYC, Intel Xeon)."]}